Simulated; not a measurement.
{"formula": "Ca5Pt2Ag", "space_group": "I4/mcm", "property": "optical response and colour of a metal", "method": {"name": "r²SCAN", "program": "dft", "known_error": "In our tests on 21 metals, its reflectance near 633 nm missed the measured one by 4 percentage points in the median, but by 19 to 28 in copper, TiN and AuAl₂, and in an earlier test by 38 in VN."}, "notes": ["The spectrum is that of independent particles, without local fields or spin–orbit coupling. The free electrons' damping isn't calculated, but taken as 0.1 eV. The transitions between bands are smeared by 0.1 eV, and their lifetimes, which would smooth peaks and dips, are left out.", "A reflectance is a flat surface's at normal incidence, and the colour is that of its mirror reflection in daylight. They and ε are means over polarisations. The film is free-standing and has that mean ε, and the sunlight is AM1.5G. The sphere is far smaller than the wavelength, and a value for a range is a mean over photon energy.", "The lowest plasmon is taken as the first energy at which ε₁ rises through zero with an ε₂ under 2, or under 5 if that zero is sharp. The strongest peak of energy loss can lie far higher. Over 8 eV ε₁ often grazes zero, so the plasmon can be many eV wide, and another zero could have counted. Its energy hasn't been tested against measurement."], "values": {"unscreened_plasma_energy_of_free_electrons_eV": 2.9, "polarisation_of_plasmon_and_onset": "none, as they are those of the mean ε", "lowest_plasmon_eV": 9.76, "interband_onset_eV": null, "reflectance_percent": {"450 nm": 44, "550 nm": 59, "633 nm": 64, "650 nm": 64}, "permittivity_at_633_nm": {"ε1": -8.1, "ε2": 12}, "interband_ε2": {"0.5 eV": 58, "0.75 eV": 40, "1 eV": 31, "1.25 eV": 21, "1.5 eV": 17, "2 eV": 11, "3 eV": 5.3, "5 eV": 3.6}, "plasmonic_quality_−ε1/ε2_at_633_nm": 0.68, "colour_CIELAB": {"L*": 81, "a*": -1, "b*": 14, "C*": 14}, "sunlight_absorbed_by_an_opaque_piece_percent": 40, "daylight_through_a_10_nm_film_percent": 43, "width_of_hyperbolic_range_eV": 0.0, "absorption_of_a_small_sphere_in_water_um2_per_um3": {"400 to 700 nm": 36, "700 to 1350 nm": 6.9}, "mean_interband_ε2_from_800_to_2500_nm": 31}, "structure": {"cell": {"a": 7.762, "c": 14.355}, "sites": [["Ca", "4c", 0, 0, 0], ["Ca", "16l", 0.1679, 0.6679, 0.1346], ["Pt", "8h", 0.3712, 0.8712, 0], ["Ag", "4a", 0, 0, 0.25]], "relaxed_in": "r²SCAN", "starting_structure": "a calculated one from the Alexandria database"}, "ground_state": {"method": "r²SCAN", "program": "dft", "energy_above_hull_meV_per_atom": 0, "magnetic_order": "none"}, "notes_on_the_results": {"notes": ["The mean ε₁ first rises through zero at 5.15 eV, but with an ε₂ of 3.9 that is too damped to count as a plasmon. With such a loss a zero counts only if its width is under a fifth of its energy, and this one's width is more than that energy. The lowest zero that is sharp, or has little loss, is the plasmon at 9.76 eV.", "The mean ε₂ of the transitions between bands is already over 1 at 0.3 eV, the lowest energy that is looked at, so no onset is given. A clear window, in which it stays under 1 just above the plasmon, is looked for only where the plasmon lies under 5 eV.", "At 633 nm, depending on the polarisation, it reflects 60% across c and 70% along c, a contrast of 10 points.", "Between 0.5 and 5 eV, a small sphere of it in water absorbs with its most prominent peak at 4.88 eV, where its cross-section for each volume is 93 μm² per μm³ and ε is −1.2 + 3.7i for the polarisation that absorbs most. The sphere's plasmon needs ε₁ near −3.5 and a small ε₂.", "From 3.25 eV to 4.42 eV, ε₁ is negative for one polarisation and positive for another, and that is the widest of several such stretches. But to count as hyperbolic it has to be larger in size than ε₂ in both, and no such range is 0.05 eV wide. Within that stretch it comes nearest at 4.27 eV, where ε is −1.1 + 4.3i across c and 1.3 + 5.2i along c."]}, "run_times": {"this_property": ["r²SCAN single point with independent-particle optics (16 atoms, 147 k-points, 294 bands, k·p interpolation between the k-points): 2.0 min on 4 vCPUs (AMD EPYC)."]}}